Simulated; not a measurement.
{"formula": "AgIr2F11", "space_group": "I4/mcm", "property": "magnetic ground state among collinear orders", "method": {"name": "r²SCAN", "program": "dft", "known_error": "On insulators without a U in our tests, it told rightly whether a magnet has a net moment or is an antiferromagnet in 124 of 135, missed measured ordered moments by 0.4 μB on average, and gave an order to 9 of 22 that really have none. Its competing phases and elements may have used any of our builds. Put on one zero, their energies agreed within 0.13 meV per atom in nine of ten, but about one magnetic run in fifty ended in another state."}, "notes": ["The moments are spins alone, and a site's is that within a sphere whose radius is about 0.4 of its atom's shortest bond. That holds only a third to three quarters of a 4d or 5d ion's spin.", "A label such as F1 counts that element's sites, in the structure's order.", "The values with spin–orbit coupling rest on a further run, with no atom moved and the spins started along c. All the others leave it out.", "The ground state's band edges weren't searched for again with spin–orbit coupling, so its gap with that may be too wide. The ground state's two gaps alone don't show whether spin–orbit coupling has inverted the bands.", "With spin–orbit coupling a gap in r²SCAN is usually too narrow, unless the bands are inverted, so it needn't be nearer the real one than the gap without.", "The magnetic orders were compared without spin–orbit coupling, which is strong on Ir, and can change which is lowest."], "caution": "Some of these results are doubtful; see the notes after them.", "values": {"magnetic_order": "antiferromagnetic", "kind_of_order_is_decided_in_this_method": true, "net_moment_μB_per_formula_unit": 0.0, "site_moments_μB": {"Ir": [0.85, -0.85], "F1": [0.12, -0.12], "F2": [0.09, -0.09], "F3": [0.12, -0.12]}, "with_spin_orbit": {"sizes_of_spin_moments_μB": {"Ir": 0.71}}, "without_it_on_the_same_k_points": {"sizes_of_spin_moments_μB": {"Ir": 0.85}}, "list_of_orders": [{"order": "the ground state's order (spins opposed in none of the Ir–Ir pairs at 3.99 Å, none at 4.80 Å and all at 5.72 Å)", "energy_meV_per_magnetic_atom": -1.8}, {"order": "spins opposed in none of the Ir–Ir pairs at 3.99 Å, all at 4.80 Å and none at 5.72 Å", "energy_meV_per_magnetic_atom": -0.5}, {"order": "parallel spins", "energy_meV_per_magnetic_atom": 0}, {"order": "spins opposed in none of the Ir–Ir pairs at 3.99 Å, half at 4.80 Å and half at 5.72 Å", "energy_meV_per_magnetic_atom": 1.0}, {"order": "spins opposed in all of the Ir–Ir pairs at 3.99 Å, half at 4.80 Å and half at 5.72 Å", "energy_meV_per_magnetic_atom": 49}]}, "structure": {"cell": {"a": 9.002, "c": 10.402}, "sites": [["Ag", "4a", 0, 0, 0.25], ["Ir", "8h", 0.1566, 0.6566, 0], ["F", "4d", 0, 0.5, 0], ["F", "8h", 0.3015, 0.8015, 0], ["F", "32m", 0.0544, 0.237, 0.3716]], "relaxed_in": "r²SCAN", "starting_structure": "a calculated one from the Alexandria database"}, "ground_state": {"method": "r²SCAN", "program": "dft", "energy_above_hull_meV_per_atom": 26}, "notes_on_the_results": {"notes": ["By their coarse meshes of k-points, the list's energies can be several meV off.", "Spins are parallel out to 4.80 Å, and opposed in all of the Ir–Ir pairs at 5.72 Å and in all at 5.92 Å. The spins form alternating (001) layers, 5.2 Å apart. The pairs that F bridges at over 140° are Ir–F–Ir at 3.99 Å (180°), all parallel.", "This is the lowest state found from 11 collinear starts. The list's distances and energies, per Ir, are from rougher runs with fewer k-points, on the structure relaxed from parallel spins. With the two compared states relaxed and with the full k-points, this state lies 1.8 meV per Ir below parallel spins. The list leaves out further states, from +1.6 up.", "Without a U, the gap in r²SCAN of a compound with moments on an open d shell can be several times too narrow."]}}